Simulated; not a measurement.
{"formula": "Ti4TaCo5", "space_group": "P4/mmm", "property": "electric field gradients and quadrupole couplings", "method": {"name": "r²SCAN", "program": "dft", "known_error": "In our tests on 74 crystals, none a known magnet or with a U, 83 quadrupole couplings lay typically 10% from the measured ones, but small ones can be far off, and in four salts with nearly degenerate d orbitals Fe's Mössbauer splittings were mostly 1.6 to 3 times too large."}, "notes": ["The gradients are for atoms at rest. Vzz is the tensor's principal value of largest size. A coupling is the size of eQVzz/h, for the isotope's tabulated quadrupole moment Q (Stone, IAEA, INDC(NDS)-0833, 2021). A site's number counts its element's sites in the structure's order.", "Spin–orbit coupling is left out, which can move the gradients at and beside Ta. In our tests it moved some heavy elements' by next to nothing, and Bi's in Bi₂Se₃ by over half.", "The gradients are those of the magnetic state, whose order, uneven filling of the orbitals or slight distortion can give a site a gradient or an asymmetry that the structure's symmetry forbids. Where it makes a site's atoms differ, the largest is given. An NQR line leaves out the hyperfine field of that order, which would split it.", "The remaining notes are on the crystal's structure and ground state.", "r²SCAN puts the magnetic metals Cr, Fe and Co too low in energy beside many of their compounds, so one that has been made can seem unstable, most of all where that element is among its competing phases.", "r²SCAN can give a metal moments that are too large, or that the real one lacks, and can choose the wrong order."], "caution": "Some of these results are doubtful; see the notes after them.", "structure": {"cell": {"a": 3.005, "c": 15.039}, "sites": [["Ti", "2g", 0, 0, 0.2033], ["Ti", "2g", 0, 0, 0.401], ["Ta", "1a", 0, 0, 0], ["Co", "1d", 0.5, 0.5, 0.5], ["Co", "2h", 0.5, 0.5, 0.1052], ["Co", "2h", 0.5, 0.5, 0.3022]], "relaxed_in": "r²SCAN", "starting_structure": "a calculated one from the Alexandria database"}, "values": {"sites": {"Ti1": {"Vzz_1e21_V_per_m2": -0.43, "asymmetry": 0.0, "isotope": "49Ti", "quadrupole_coupling_size_MHz": 2.59, "highest_NQR_line_MHz": 0.555}, "Ti2": {"Vzz_1e21_V_per_m2": 0.07, "asymmetry": 0.0, "isotope": "49Ti", "quadrupole_coupling_size_MHz": 0.422, "highest_NQR_line_MHz": 0.09}, "Ta": {"Vzz_1e21_V_per_m2": 4.84, "asymmetry": 0.0, "isotope": "181Ta", "quadrupole_coupling_size_MHz": 371, "highest_NQR_line_MHz": 79.5}, "Co1": {"Vzz_1e21_V_per_m2": -0.23, "asymmetry": 0.0, "Vzz_axis": "along c", "isotope": "59Co", "quadrupole_coupling_size_MHz": 2.36, "highest_NQR_line_MHz": 0.506}, "Co2": {"Vzz_1e21_V_per_m2": 0.55, "asymmetry": 0.0, "Vzz_axis": "along c", "isotope": "59Co", "quadrupole_coupling_size_MHz": 5.57, "highest_NQR_line_MHz": 1.19}, "Co3": {"Vzz_1e21_V_per_m2": -0.47, "asymmetry": 0.0, "Vzz_axis": "along c", "isotope": "59Co", "quadrupole_coupling_size_MHz": 4.8, "highest_NQR_line_MHz": 1.03}}}, "ground_state": {"method": "r²SCAN", "program": "dft", "energy_above_hull_meV_per_atom": 4, "magnetic_order": "ferromagnetic"}, "notes_on_the_results": {"notes": ["At Co1, a coarser mesh of k-points changes the gradient by 11%.", "By Löwdin's projections, Co1's d orbitals hold 7.78 electrons, and dxy + dx²−y² − (dxz + dyz)/2 − dz² is −0.01, with z along the axis of Vzz; Co2's d orbitals hold 7.74 electrons, and dxy + dx²−y² − (dxz + dyz)/2 − dz² is +0.01, with z along the axis of Vzz; Co3's d orbitals hold 7.78 electrons, and dxy + dx²−y² − (dxz + dyz)/2 − dz² is −0.01, with z along the axis of Vzz. These counts move charge from anions to cations, so they compare only between sites with like neighbours, and to about 0.03 electron. A positive imbalance makes Vzz more positive, but uneven p orbitals, which aren't counted, often outweigh it.", "At Ti1, Ti2 and Ta, a coarser mesh of k-points may change the gradient by up to a quarter, or by 0.04 × 10²¹ V/m² where it is small."]}, "run_times": {"this_property": ["r²SCAN single point with electric field gradients, 2 runs (10 atoms, spin-polarised): 48 s (1,350 k-points) and 82 s (2,888 k-points) on 16 vCPUs (AMD EPYC).", "r²SCAN single point (10 atoms, 676 k-points, spin-polarised): 27 s on 16 vCPUs (AMD EPYC).", "Together these used 42 vCPU-minutes."]}}